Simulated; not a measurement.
{"formula": "Ba(ClO3)2", "space_group": "Fdd2", "property": "spin–orbit splittings at the band edges", "method": {"name": "r²SCAN with spin–orbit coupling", "program": "dft", "known_error": "In our tests on 11 semiconductors with no atom heavier than tellurium, r²SCAN's split-off energies were typically 5% under the measured ones (in Carrier and Wei, arXiv:cond-mat/0403409), while its gaps are usually too narrow, and its spin splittings have had only one test against measurement (Sakano et al., arXiv:1205.3005)."}, "notes": ["The bands, and so the gap, were made self-consistent with spin–orbit coupling, with no atom moved.", "Coordinates of k are in the reciprocal axes of the conventional cell.", "The remaining notes are on the crystal's structure and ground state.", "The gap in r²SCAN is typically 20 to 30% too narrow, by our tests."], "values": {"r²SCAN_gap_without_the_coupling_eV": 5.88, "r²SCAN_gap_with_the_coupling_eV": 5.87, "valence_top_at": "near k = (0, 0.17, 0)", "conduction_bottom_at": "zone-boundary point k = (1, 0, 0)", "valence_spin_splitting_meV": 1, "valence_spin_splitting_coefficient_α_eV_Å": "under 0.05", "conduction_spin_splitting_meV": 0, "conduction_spin_splitting_coefficient_α_eV_Å": 0.08}, "structure": {"cell": {"a": 11.821, "b": 13.448, "c": 7.692}, "sites": [["Ba", "8a", 0, 0, 0], ["Cl", "16b", 0.0504, 0.2304, 0.6898], ["O", "16b", 0.0224, 0.3575, 0.2329], ["O", "16b", 0.0331, 0.1922, 0.1303], ["O", "16b", 0.1194, 0.2032, 0.5374]], "relaxed_in": "r²SCAN", "starting_structure": "a calculated one from the Materials Project"}, "ground_state": {"method": "r²SCAN", "program": "dft", "energy_above_hull_meV_per_atom": 131, "magnetic_order": "none"}, "notes_on_the_results": {"notes": ["Without the coupling, neither edge is a threefold level that lies clear of the other bands, so no split-off energy is given.", "Spins at the valence edge: the band's two branches lie within 1 meV of each other. Near Γ they have no splitting that is linear in k, or one with a coefficient under 0.05 eV Å.", "Spins at the conduction edge: the band's two branches lie within 1 meV of each other. Near the zone-boundary point k = (1, 0, 0) they part by 2αk, with a linear coefficient α of 0.08 eV Å along [1 0 0] and next to nothing across it. The spins keep mostly to one axis, along [0 1 0]. Their component along it makes up 100% of their squared length, with each direction of k weighted by its splitting squared. Rashba's pattern makes up 50% of the spins' squared length, with the same weights."]}, "run_times": {"this_property": ["r²SCAN+SOC single point with band energies (18 atoms, 32 k-points, with a search for the band edges over many further k-points): 96 s on 16 vCPUs (AMD EPYC)."]}}